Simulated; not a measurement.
{"formula": "La2TiO5", "space_group": "Pnma", "property": "core-level binding energy in X-ray photoemission", "of": {"line": "O 1s"}, "method": {"name": "HSE06 without the valence electrons' spin–orbit coupling, with a core electron taken out of one atom in a supercell of 96 atoms, and the valence electrons relaxed (ΔSCF)", "program": "dft", "known_error": "In our tests without moments, this calculation in HSE06 missed 25 measured lines of B to Ti by 0.45 eV on average, mostly on the low side."}, "notes": ["The hole leaves the supercell charged. The DFT code adds 0.42 eV for its periodic images, with the electrons' permittivity of 4.1 to 4.4 that it gives in r²SCAN.", "Counted from the valence band's top, an energy tells as much of that top as of the atom's charge, and a spectrum that is counted from the Fermi level would lie higher.", "The sites of O are numbered as the structure lists them, and a value without a site is the mean over its atoms.", "The energies are the calculation's own, with no measured line to set their scale. In the supercell, the DFT code's search for a lower state of the electrons was off. Satellites, vibrations and surfaces are left out.", "The remaining notes are on the crystal's structure and ground state.", "In a wide-gap oxide of Ti, V, Nb, Ta, Mo or W, the gap in r²SCAN is typically 0 to 15% below the measured edge of absorption, by our tests."], "structure": {"cell": {"a": 11.038, "b": 3.929, "c": 11.431}, "sites": [["La", "4c", 0.096, 0.25, 0.2157], ["La", "4c", 0.1364, 0.25, 0.5608], ["Ti", "4c", 0.1935, 0.25, 0.8722], ["O", "4c", 0.0385, 0.25, 0.8299], ["O", "4c", 0.2264, 0.25, 0.0337], ["O", "4c", 0.2618, 0.25, 0.3758], ["O", "4c", 0.2811, 0.25, 0.7298], ["O", "4c", 0.4915, 0.25, 0.102]], "relaxed_in": "r²SCAN", "starting_structure": "a measured one from the Crystallography Open Database"}, "values": {"binding_energy_from_the_valence_band_top_eV": 526.2, "binding_energy_from_the_valence_band_top_by_site_eV": {"O1": 526.67, "O2": 526.16, "O3": 526.2, "O4": 526.37, "O5": 525.61}, "counted_from": "the valence band's top"}, "ground_state": {"method": "r²SCAN", "program": "dft", "energy_above_hull_meV_per_atom": 0, "magnetic_order": "none"}, "notes_on_the_results": {"notes": ["The same calculation in plain r²SCAN gives a mean of 527.59 eV. Part of that difference is the core's own, and alike in all of the element's crystals."]}, "run_times": {"this_property": ["HSE06 single point (32 atoms, 12 k-points): 35 s on 16 vCPUs (AMD EPYC).", "r²SCAN DFPT permittivity and Born charges with their ground state (32 atoms, 20 k-points, further k-points of its own for the field's response): 28 s on 16 vCPUs (AMD EPYC).", "pydefect, image-charge correction: 2 s on 4 vCPUs (Intel Xeon).", "HSE06 ΔSCF core-level binding energy from a ground state and a spin-polarised core-hole run, 5 runs (96 atoms, 4 k-points): 30 to 62 min each on 32 vCPUs, summing to 3.8 h.", "r²SCAN single point (32 atoms, 12 k-points): 16 s on 4 vCPUs (AMD EPYC).", "r²SCAN ΔSCF core-level binding energy from a ground state and a spin-polarised core-hole run, 5 runs (96 atoms, 4 k-points): 2.5 to 3.5 min each on 16 vCPUs (AMD EPYC), summing to 15 min.", "Together these used 127 vCPU-hours."]}}